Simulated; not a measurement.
{"formula": "Ba3In2Sn2", "space_group": "C2/m", "property": "Mössbauer parameters", "of": {"nucleus": "119Sn"}, "method": {"name": "r²SCAN", "program": "dft", "known_error": "In our tests its isomer shifts missed 27 measured ones by 0.12 mm/s on average, and its splittings were typically a quarter off, and too large for tin(II)."}, "notes": ["The parameters are for atoms at rest. Velocities are for the γ ray of 23.87 keV. The splitting has the sign of eQVzz, for the excited level's tabulated quadrupole moment Q of −132 mb (Stone, IAEA, INDC(NDS)-0833, 2021).", "The isomer shift is against CaSnO₃ or SnO₂, from the density at the nucleus by a straight line that is fitted to the measured shifts of 27 sites. How well it ranks similar crystals hasn't been tested.", "Spin–orbit coupling is left out, which can move the gradients at and beside In and Sn. In our tests it moved some heavy elements' by next to nothing, and Bi's in Bi₂Se₃ by over half.", "Where the asymmetry is near 1, the signs and Vzz's axis say little."], "caution": "The crystal's structure or ground state is in some doubt; see the notes after the results.", "structure": {"cell": {"a": 12.906, "b": 5.113, "c": 8.939, "beta": 113.98}, "sites": [["Ba", "2a", 0, 0, 0], ["Ba", "4i", 0.1762, 0, 0.6257], ["In", "4i", 0.3065, 0, 0.0646], ["Sn", "4i", 0.4773, 0, 0.6577]], "relaxed_in": "r²SCAN", "starting_structure": "a calculated one from the Alexandria database"}, "values": {"sites": {"Sn": {"isomer_shift_mm_per_s": 2.07, "quadrupole_splitting_mm_per_s": -1.54, "Vzz_1e21_V_per_m2": 16.5, "asymmetry": 0.9, "Vzz_axis": "along c (towards a neighbouring Sn)"}}}, "ground_state": {"method": "r²SCAN", "program": "dft", "energy_above_hull_meV_per_atom": 69, "magnetic_order": "none"}, "notes_on_the_results": {"notes": ["By Löwdin's projections, Sn's valence shell holds 1.40 s and 2.94 p electrons, of which the p orbital along the axis of Vzz holds 0.81 electrons, and the two across it 1.06 each on average. These counts move charge from anions to cations, so they compare only between sites with like neighbours, and to about 0.03 electron. In our tests such counts followed large changes of a gradient, but not always those of about 10%. In a few test crystals an s electron was worth about +3.6 mm/s of shift, and a p electron −0.4.", "The remaining notes are on the crystal's structure and ground state.", "Another structure of this formula, one built by analogy with a form of Ba₃Al₂Sn₂, in space group Immm, lies 51 meV per atom below the crystal."]}, "run_times": {"this_property": ["r²SCAN single point with electric field gradients, 2 runs (7 atoms): 22 s (756 k-points) and 32 s (1,470 k-points) on 16 vCPUs (Intel Xeon).", "r²SCAN single point (7 atoms, 392 k-points): 20 s on 16 vCPUs (Intel Xeon).", "Together these used 20 vCPU-minutes."]}}